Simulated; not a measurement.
{"series": "The ions of Rh(C5Me5)(CO)ₙ, in the gas", "what_changes": "the number of CO ligands, n", "about": "These values are gathered from the members' own records, and the series may have further members that aren't given here. A pair of members is compared in the methods that have both. The methods disagree on it if two put it in opposite orders, each by more than any stated margin, and it's otherwise too close to tell if one is within that margin. Signs are counted likewise. A percentage is null where the mean size is within the margin. Agreement between methods doesn't show that they're right.", "quantities": [{"quantity": "the vertical ionisation energy, in eV", "methods_and_checks": ["Single points in PySCF, in a triple-zeta basis with diffuse functions (quadruple zeta for CCSD(T)), on ωB97X-D3(BJ) structures, with a shared spin–orbit shift and, unless the value is vertical, zero-point energy. A member may never have been made. The check that follows covers only the members that are marked as within it. On 24 measured vertical ionisation energies of transition metals' compounds (d⁰ and d¹⁰ halides and oxides, metallocenes and two carbonyls), ωB97M-V is off by a mean of 0.22 eV (2.3%), which passes the limit of 5% that was set beforehand, as do its trends."], "members": [{"member": "Rh(C5Me5)", "note": "In the reference determinant of B2GP-PLYP-D3(BJ), Rh(C5Me5)⁺ at the neutral's structure is a mixture of spins (⟨S²⟩ is 1.09, against 0.75 for a pure doublet), which makes B2GP-PLYP-D3(BJ) less sure.", "ωB97M-V": 5.75, "PBE0-D3(BJ)": 5.7, "r²SCAN-D4": 5.6, "B2GP-PLYP-D3(BJ)": 5.8}, {"member": "Rh(C5Me5)(CO)", "note": "The methods disagree on the spin of Rh(C5Me5)(CO): the triplet is lower in r²SCAN-D4, by up to 0.02 eV. The relaxed Rh(C5Me5)(CO) is taken as the singlet in every method.", "ωB97M-V": 6.21, "PBE0-D3(BJ)": 6.11, "r²SCAN-D4": 6.04, "B2GP-PLYP-D3(BJ)": 6.21}, {"member": "Rh(C5Me5)(CO)2", "ωB97M-V": 6.79, "PBE0-D3(BJ)": 6.74, "r²SCAN-D4": 6.7, "B2GP-PLYP-D3(BJ)": 6.83}], "agreement": {"margin": 0.05, "all methods": {"on_each_member's_sign": {"agree": 3, "disagree": 0}, "on_each_pair's_order": {"agree": 3, "disagree": 0}}, "PBE0-D3(BJ) against ωB97M-V": {"on_each_member's_sign": {"agree": 3, "disagree": 0}, "on_each_pair's_order": {"agree": 3, "disagree": 0}, "mean_difference": -0.0667, "mean_absolute_difference_as_percent_of_the_mean_size": 1.1, "mean_absolute_difference_in_changes_between_members_as_percent_of_their_mean_size": 4.8}, "r²SCAN-D4 against ωB97M-V": {"on_each_member's_sign": {"agree": 3, "disagree": 0}, "on_each_pair's_order": {"agree": 3, "disagree": 0}, "mean_difference": -0.137, "mean_absolute_difference_as_percent_of_the_mean_size": 2.2, "mean_absolute_difference_in_changes_between_members_as_percent_of_their_mean_size": 7.7}, "B2GP-PLYP-D3(BJ) against ωB97M-V": {"on_each_member's_sign": {"agree": 3, "disagree": 0}, "on_each_pair's_order": {"agree": 3, "disagree": 0}, "mean_difference": 0.03, "mean_absolute_difference_as_percent_of_the_mean_size": 0.5, "mean_absolute_difference_in_changes_between_members_as_percent_of_their_mean_size": 4.8}}}, {"quantity": "the adiabatic ionisation energy, in eV", "methods_and_checks": ["Single points in PySCF, in a triple-zeta basis with diffuse functions (quadruple zeta for CCSD(T)), on ωB97X-D3(BJ) structures, with a shared spin–orbit shift and, unless the value is vertical, zero-point energy. A member may never have been made. Each ion has the lowest form that any start reached. Other isomers weren't searched for, and may lie lower. The check that follows covers only the members that are marked as within it. On 23 measured adiabatic ionisation energies of transition metals' compounds (small oxides, carbonyls, Cp compounds and three monofluorides), ωB97M-V is off by a mean of 0.22 eV (2.9%), which passes the limit of 5% that was set beforehand, as do its trends."], "members": [{"member": "Rh(C5Me5)", "ωB97M-V": 5.59, "PBE0-D3(BJ)": 5.51, "r²SCAN-D4": 5.43, "B2GP-PLYP-D3(BJ)": 5.42}, {"member": "Rh(C5Me5)(CO)", "note": "The methods disagree on the spin of Rh(C5Me5)(CO): the triplet is lower in r²SCAN-D4, by up to 0.02 eV. The relaxed Rh(C5Me5)(CO) is taken as the singlet in every method.", "ωB97M-V": 5.94, "PBE0-D3(BJ)": 5.9, "r²SCAN-D4": 5.91, "B2GP-PLYP-D3(BJ)": 6.06}, {"member": "Rh(C5Me5)(CO)2", "ωB97M-V": 6.52, "PBE0-D3(BJ)": 6.56, "r²SCAN-D4": 6.59, "B2GP-PLYP-D3(BJ)": 6.67}], "agreement": {"margin": 0.05, "all methods": {"on_each_member's_sign": {"agree": 3, "disagree": 0}, "on_each_pair's_order": {"agree": 3, "disagree": 0}}, "PBE0-D3(BJ) against ωB97M-V": {"on_each_member's_sign": {"agree": 3, "disagree": 0}, "on_each_pair's_order": {"agree": 3, "disagree": 0}, "mean_difference": -0.0267, "mean_absolute_difference_as_percent_of_the_mean_size": 0.9, "mean_absolute_difference_in_changes_between_members_as_percent_of_their_mean_size": 12.9}, "r²SCAN-D4 against ωB97M-V": {"on_each_member's_sign": {"agree": 3, "disagree": 0}, "on_each_pair's_order": {"agree": 3, "disagree": 0}, "mean_difference": -0.04, "mean_absolute_difference_as_percent_of_the_mean_size": 1.4, "mean_absolute_difference_in_changes_between_members_as_percent_of_their_mean_size": 24.7}, "B2GP-PLYP-D3(BJ) against ωB97M-V": {"on_each_member's_sign": {"agree": 3, "disagree": 0}, "on_each_pair's_order": {"agree": 3, "disagree": 0}, "mean_difference": 0.0333, "mean_absolute_difference_as_percent_of_the_mean_size": 2.4, "mean_absolute_difference_in_changes_between_members_as_percent_of_their_mean_size": 34.4}}}, {"quantity": "the adiabatic electron affinity, in eV", "methods_and_checks": ["Single points in PySCF, in a triple-zeta basis with diffuse functions (quadruple zeta for CCSD(T)), on ωB97X-D3(BJ) structures, with a shared spin–orbit shift and, unless the value is vertical, zero-point energy. A member may never have been made. Each ion has the lowest form that any start reached. Other isomers weren't searched for, and may lie lower. The check that follows covers only the members that are marked as within it. On 36 measured adiabatic electron affinities of transition metals' compounds (mostly oxides and carbonyls, with only two halides), ωB97M-V is off by a mean of 0.20 eV (9.8%), which passes the limit of 12% that was set beforehand, as do its trends."], "members": [{"member": "Rh(C5Me5)", "ωB97M-V": 0.49, "PBE0-D3(BJ)": 0.6, "r²SCAN-D4": 0.76, "B2GP-PLYP-D3(BJ)": 0.59}, {"member": "Rh(C5Me5)(CO)", "note": "The methods disagree on the spin of Rh(C5Me5)(CO): the triplet is lower in r²SCAN-D4, by up to 0.02 eV. The relaxed Rh(C5Me5)(CO) is taken as the singlet in every method.", "ωB97M-V": 1.2, "PBE0-D3(BJ)": 1.24, "r²SCAN-D4": 1.37, "B2GP-PLYP-D3(BJ)": 1.32}, {"member": "Rh(C5Me5)(CO)2", "ωB97M-V": 0.27, "PBE0-D3(BJ)": 0.38, "r²SCAN-D4": 0.59, "B2GP-PLYP-D3(BJ)": 0.43}], "agreement": {"margin": 0.05, "all methods": {"on_each_member's_sign": {"agree": 3, "disagree": 0}, "on_each_pair's_order": {"agree": 3, "disagree": 0}}, "PBE0-D3(BJ) against ωB97M-V": {"on_each_member's_sign": {"agree": 3, "disagree": 0}, "on_each_pair's_order": {"agree": 3, "disagree": 0}, "mean_difference": 0.0867, "mean_absolute_difference_as_percent_of_the_mean_size": 13.3, "mean_absolute_difference_in_changes_between_members_as_percent_of_their_mean_size": 7.5}, "r²SCAN-D4 against ωB97M-V": {"on_each_member's_sign": {"agree": 3, "disagree": 0}, "on_each_pair's_order": {"agree": 3, "disagree": 0}, "mean_difference": 0.253, "mean_absolute_difference_as_percent_of_the_mean_size": 38.8, "mean_absolute_difference_in_changes_between_members_as_percent_of_their_mean_size": 16.1}, "B2GP-PLYP-D3(BJ) against ωB97M-V": {"on_each_member's_sign": {"agree": 3, "disagree": 0}, "on_each_pair's_order": {"agree": 3, "disagree": 0}, "mean_difference": 0.127, "mean_absolute_difference_as_percent_of_the_mean_size": 19.4, "mean_absolute_difference_in_changes_between_members_as_percent_of_their_mean_size": 6.5}}}, {"quantity": "the peak of the total cross section for ionisation by electrons, in Å²", "methods_and_checks": ["The binary-encounter-Bethe (BEB) model, on PySCF's Hartree–Fock orbitals with its threshold moved to DFT's ionisation energy, or on G₀W₀'s levels from ωB97X-D3(BJ). Both have core potentials beyond Ne. On 1 measured peak cross section of a transition metal's compound, BEB on Hartree–Fock's levels is off by 0.30 Å² (2.0%), but that is too few to judge."], "members": [{"member": "Rh(C5Me5)", "BEB on Hartree–Fock's levels": 31.3, "BEB on G₀W₀'s levels": 37.1}, {"member": "Rh(C5Me5)(CO)", "note": "The methods disagree on the spin of Rh(C5Me5)(CO): the triplet is lower in r²SCAN-D4, by up to 0.02 eV. The relaxed Rh(C5Me5)(CO) is taken as the singlet in every method.", "BEB on Hartree–Fock's levels": 32.0, "BEB on G₀W₀'s levels": 37.9}, {"member": "Rh(C5Me5)(CO)2", "BEB on Hartree–Fock's levels": 33.1, "BEB on G₀W₀'s levels": 39.2}], "agreement": {"BEB on G₀W₀'s levels against BEB on Hartree–Fock's levels": {"on_each_member's_sign": {"agree": 3, "disagree": 0}, "on_each_pair's_order": {"agree": 3, "disagree": 0}, "mean_difference": 5.93, "mean_absolute_difference_as_percent_of_the_mean_size": 18.5, "mean_absolute_difference_in_changes_between_members_as_percent_of_their_mean_size": 16.7}}}, {"quantity": "the mean static electronic polarisability, in Å³", "methods_and_checks": ["ωB97M-V without its VV10 term, in PySCF, with all electrons in x2c-TZVPPall and diffuse functions. The polarisability is the electronic part alone, from the dipole in small static fields. The check that follows covers only the members that are marked as within it. On 16 measured polarisabilities (of hydrides, halides, three metallocenes and OsO4), ωB97M-V is off by a mean of 0.31 Å³ (3.6%), which passes the limit of 6% that was set beforehand, as do its trends."], "members": [{"member": "Rh(C5Me5)", "ωB97M-V": 22.2}, {"member": "Rh(C5Me5)(CO)", "note": "The methods disagree on the spin of Rh(C5Me5)(CO): the triplet is lower in r²SCAN-D4, by up to 0.02 eV. The relaxed Rh(C5Me5)(CO) is taken as the singlet in every method.", "ωB97M-V": 24.8}, {"member": "Rh(C5Me5)(CO)2", "ωB97M-V": 26.5}]}]}